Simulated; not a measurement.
{"formula": "Zr4CoP", "space_group": "P4/mcc", "property": "plasma frequency and Fermi velocity", "method": {"name": "r²SCAN", "program": "The DFT code and BoltzTraP2 26.3.1", "known_error": "In our tests on 28 metals, its plasma frequencies missed the measured ones by 13% in the median and were mostly too high, most of all in the magnets Fe and FeSn, at 1.7 and 2.6 times the measured."}, "notes": ["BoltzTraP2 interpolated the bands from 1518 irreducible k-points. The sums over the Fermi surface are at 300 K, without spin–orbit coupling. The plasma frequency is Drude's, unscreened. All electrons are taken to have one mean free path λ, which isn't calculated. Correlations that make electrons heavier are left out.", "These are the figures of the magnetic order that is given, and can change much with that order.", "The remaining notes are on the crystal's structure and ground state.", "r²SCAN puts the magnetic metals Cr, Fe and Co too low in energy beside many of their compounds, so one that has been made can seem unstable, most of all where that element is among its competing phases."], "caution": "The crystal's structure or ground state is in some doubt; see the notes after the results.", "values": {"plasma_frequency_eV": 2.73, "rms_fermi_velocity_1e5_m_per_s": 2.53, "resistivity_times_mean_free_path_1e-16_ohm_m2": 18.8, "lowest_plasma_frequency_eV": 2.34, "highest_plasma_frequency_eV": 3.39, "resistivity_times_mean_free_path_along_best_axis_1e-16_ohm_m2": 13.6, "resistivity_times_mean_free_path_along_worst_axis_1e-16_ohm_m2": 23.3, "spin_polarisation_of_current_percent": -3}, "structure": {"cell": {"a": 6.387, "c": 5.46}, "sites": [["Zr", "8m", 0.1592, 0.3307, 0], ["Co", "2a", 0, 0, 0.25], ["P", "2c", 0.5, 0.5, 0.25]], "relaxed_in": "r²SCAN", "starting_structure": "a calculated one from the Materials Project"}, "ground_state": {"method": "r²SCAN", "program": "dft", "energy_above_hull_meV_per_atom": 117, "magnetic_order": "ferrimagnetic", "kind_of_order_is_decided_in_this_method": false}, "notes_on_the_results": {"notes": ["The plasma frequency is 2.34 eV in the ab plane and 3.39 along c, with a root mean square of 2.73.", "The resistivity times λ is 23.3 × 10⁻¹⁶ Ω m² in the ab plane and 13.6 along c, with a harmonic mean of 18.8.", "The mean plasma frequency is 1.90 eV for the majority spin and 1.97 eV for the minority spin, which add in squares. In these sums the two spins have 0.41 and 0.42 states per eV and atom, with root-mean-square velocities of 2.49 and 2.56 × 10⁵ m/s. With one relaxation time, the current's spin polarisation is 3%, in favour of the minority spin.", "The remaining notes are on the crystal's structure and ground state.", "The magnetic order is undecided, since the lowest states are too close to rank with confidence. DFT often gives a metal weak moments that the real one lacks, so this one's may not be real."]}, "run_times": {"this_property": ["r²SCAN single point with band energies, 11 runs (12 atoms, 384 k-points, spin-polarised): from 19 s (bands at 42 k-points) to 57 s (bands at 612 k-points) on 16 vCPUs (AMD EPYC), summing to 6.5 min.", "BoltzTraP2, band interpolation and Boltzmann transport, 5 runs (12 atoms): from 5 s (17 bands, 42 irreducible k-points) to 22 s (18 bands, 1,518 irreducible k-points) on 4 vCPUs (Intel Xeon), summing to 47 s.", "Together these used 1.8 vCPU-hours."]}}